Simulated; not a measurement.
{"formula": "SrCu2O4", "space_group": "I4_1/a", "property": "point defect", "of": {"defect": "Cl on O's site"}, "method": {"name": "r²SCAN supercell at one k-point, searched from several starting structures in PBEsol, relaxed in VASP, given its energies by single points in our DFT code, corrected for its size, and set against HSE06's band edges", "program": "VASP 6.6.1 for the supercells' structures, with our DFT code for their energies, our DFT code for the band edges and the permittivity, and pydefect 0.10.1 for the correction", "known_error": "Twenty donors' levels were 0.15 eV from measured ones on average, but the seven deeper than 0.1 eV were 0.4 off and the worst 1.4; formation energies were 0.5 eV off for Schottky and Frenkel pairs, nearly all in halides, and a like calculation of neutral oxygen vacancies was 0.8 eV off. All those tests but the oxygen vacancies' had VASP's energies for the supercells, and not our DFT code's. The cells weren't relaxed again in our DFT code, which would usually change the energies only slightly. A capture's relaxation and emission peak are more sensitive to that."}, "notes": ["Charges from +1 to −1 were calculated, in a supercell of 70 atoms whose images lie 9.5 Å apart. There, at one mean-value k-point, away from Γ, VASP relaxed nine defect structures with PBEsol, and then, with r²SCAN, the best at each charge that the defect held. A relaxation stops, often at its first step in the second functional, once it is predicted to gain under 4 meV more in the first or 8 meV in the second, and that gain is counted. One that runs out of steps may have up to 50 meV left. The size correction (after Kumagai and Oba) uses a static permittivity of 9.6 to 14.7 by axis.", "The remaining notes are on the crystal's structure and ground state.", "In our tests on oxides and fluorides of Cu or Ag that is beyond divalent, the gap in r²SCAN was typically 45 to 65% narrower than HSE06's, which may itself be too wide."], "caution": "Some of these results are doubtful; see the notes after them.", "structure": {"origin_choice": 2, "cell": {"a": 5.954, "c": 9.464}, "sites": [["Sr", "4a", 0, 0.25, 0.125], ["Cu", "8d", 0, 0, 0.5], ["O", "16f", 0.1426, 0.0103, 0.3283]], "relaxed_in": "r²SCAN", "starting_structure": "a calculated one, made by putting other elements into a structure from the Materials Project or the Crystallography Open Database and relaxing it with the learned potential PET-OMat"}, "values": {"host_band_gap_eV": 2.31, "stable_charges": [1, 0], "further_charges_may_be_stable": true, "transition_levels": [{"charges": "+1/0", "above_valence_band_eV": 1.71, "below_conduction_band_eV": 0.6}], "formation_energy_with_fermi_level_at_valence_band_top_eV": {"+1": 0.8, "0": 2.52, "-1": 5.32}, "formation_energy_with_fermi_level_in_mid_gap_eV": 1.96, "growth_for_these_energies": {"chemical_potentials_from_elements_at_0_K_eV": {"Cl": -1.83, "O": -0.97}, "in_equilibrium_with": ["solid CuO from the Materials Project", "solid SrCuO₂ from the Materials Project", "solid Sr₃Cu₂O₄Cl₂ from Alexandria"]}, "unpaired_electrons": {"+1": 0, "0": 1}, "capture_of_a_carrier": {"charge_before": 0, "captures": "hole", "zero_phonon_line_eV": 1.71, "relaxation_energy_eV": 0.15, "mean_phonon_energy_meV": 51, "huang_rhys_factor": null, "classical_barrier_to_nonradiative_capture_eV": null, "emission_peak_if_radiative_eV": 1.56, "emission_width_at_300_K_eV": 0.23}}, "ground_state": {"method": "r²SCAN", "program": "our DFT code", "energy_above_hull_meV_per_atom": 0, "magnetic_order": "none"}, "notes_on_the_results": {"notes": ["Aligned by the mean electrostatic potential, HSE06's valence-band top lies 1.01 eV below r²SCAN's, and its conduction-band bottom 0.33 eV above r²SCAN's, whose gap is 0.97 eV with the supercell's settings. Unless it is said below, a deep level stays put while those edges move, so its depth changes by that edge's shift.", "The formation energies and levels are from single points in our DFT code with r²SCAN, at the same k-point, on the structures that VASP relaxed: the perfect cell's and the defect's at charges of +1, 0 and −1, and also as the trapped electron distorts it. The elements' energies are our DFT code's too, as the chemical potentials are. The structures, the spins, the orbitals that decide which states count and the relaxation that follows a capture are VASP's. So are r²SCAN's own gap and band edges above.", "No negative state was found to be stable in the gap (though the crossing (0/−1) lies only 0.49 eV inside the conduction band).", "At a charge of +1, it has 2 Cu at 2.11 Å and 2 Sr at 2.73 to 2.82 Å, where O had 2 Cu at 1.83 Å and 2 Sr at 2.54 to 2.60 Å. At a charge of 0, with one unpaired electron and 47% of the atoms' spin on two Cu, it has 2 Cu at 2.13 Å and 2 Sr at 2.73 to 2.80 Å, where O had 2 Cu at 1.83 Å and 2 Sr at 2.54 to 2.60 Å.", "By these energies the crystal can't form from O₂ at 1000 K and 1 bar (−1.10 eV for O), so the growth that needs the least of that gas is taken, whether or not it is the best.", "At a charge of 0 the defect can capture a hole from the valence-band top, which frees 1.71 eV. The atoms then move, by 1.1 amu^½ Å in mass-weighted distance, and give 0.15 eV to phonons, so the emission peaks at 1.56 eV. Of that relaxation, 0.06 eV is the correction for the cell's size, mostly for the ions' polarisation beyond it. The motion and its forces are only those within the cell. By the forces that set off that motion, the phonons' mean energy is 51 meV. That makes the band 0.20 eV wide at half its height in the cold, and 0.23 eV at 300 K. The classical barrier to capture and the Huang–Rhys factor are too sensitive to the small forces that were left on the initial structure to be given. Any error in HSE06's gap passes into these energies. Stiff modes rule the phonons' mean energy, so a Huang–Rhys factor made from it would be a lower bound. In our tests in GaN, this method's emission peaks were 0.15 to 0.9 eV too low.", "At a charge of −1 the extra electrons spread widely from each of the search's usual starting structures that settled in PBEsol, whose conduction band lies too low. So three distorted starting structures were relaxed again at a k-point where that band lies 0.07 eV higher. None gave a settled structure with those electrons localised in the gap. A DX centre isn't ruled out.", "The supercell's shape and volume were held, and the strain around this Cl reaches its images, so the formation energies may be too high or too low.", "At a charge of −1, where it isn't stable, the last carriers may be the band's own, which only so small a cell holds near the defect. Only the nearest neighbours are listed, so longer bonds may be left out."]}, "run_times": {"this_property": ["Our DFT code, r²SCAN single point (14 atoms, 4×4×4 k-mesh): 5 s on 4 vCPUs (Intel Xeon 6975P-C).", "Our DFT code, HSE06 single point with band energies (14 atoms, 5×5×5 k-mesh, bands at 1 k-point): 53 s on 16 vCPUs (Intel Xeon).", "Our DFT code, r²SCAN single point with band energies (14 atoms, 5×5×5 k-mesh, bands at 4 k-points): 5 s on 4 vCPUs (AMD EPYC).", "Our DFT code, r²SCAN DFPT Γ-point phonons, permittivity and Born charges with their ground state (14 atoms, 128 k-points, further k-points of its own for the field's response): 48 s on 16 vCPUs (Intel Xeon).", "pydefect, finite-size charge corrections, 19 runs: 1 to 3 s each on 4 vCPUs (AMD EPYC), summing to 41 s.", "Our DFT code, r²SCAN single point, 5 runs (70 atoms, 1 k-point): from 25 s (charged cell) to 78 s (spin-polarised) on 4 vCPUs (Intel Xeon), summing to 3.2 min.", "Our DFT code, r²SCAN single point with band energies (14 atoms, 5×5×5 k-mesh, bands at 15 k-points): 13 s on 4 vCPUs (Intel Xeon).", "Its runs, timed or not, include those on the perfect crystal, and any on an element, but not those behind its hull of competing phases."]}}